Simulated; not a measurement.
{"formula": "KLiSrBr4", "space_group": "P2_1/m", "property": "band gap", "method": {"name": "HSE06, without phonons or spin–orbit coupling, but for the values that name the coupling", "program": "dft"}, "values": {"band_gap_eV": 5.36, "gap_type": "direct", "valence_top_at": "Γ", "conduction_bottom_at": "Γ", "least_direct_gap_eV": 5.36, "band_gap_with_spin_orbit_eV": 5.29}, "structure": {"cell": {"a": 7.088, "b": 7.183, "c": 8.843, "beta": 108.42}, "sites": [["K", "2e", 0.2508, 0.25, 0.4399], ["Li", "2e", 0.7302, 0.25, 0.808], ["Sr", "2e", 0.2716, 0.25, 0.943], ["Br", "2e", 0.9296, 0.25, 0.6301], ["Br", "2e", 0.9354, 0.25, 0.0895], ["Br", "4f", 0.4886, 0.5054, 0.7675]], "relaxed_in": "r²SCAN+rVV10", "starting_structure": "a calculated one from the Alexandria database"}, "ground_state": {"method": "r²SCAN+rVV10", "program": "dft", "energy_above_hull_meV_per_atom": 39, "band_gap_eV": 4.81, "magnetic_order": "none"}, "notes_on_the_results": {"notes": ["The gap with spin–orbit coupling is HSE06's, less the 0.07 eV that the coupling takes from the gap in r²SCAN on this structure."], "on_the_method": {"known_error": "In our tests on ten ionic halides to which it gave 4 to 6 eV, HSE06 was 1.1 to 2.6 eV narrower than the measured band gap."}}, "run_times": {"this_property": ["HSE06 single point with band energies (14 atoms, 18 k-points, bands at 2 k-points): 23 s on 16 vCPUs (Intel Xeon).", "r²SCAN single point (14 atoms, 24 k-points): 5 s on 4 vCPUs (AMD EPYC).", "r²SCAN single point (14 atoms, 96 k-points): 18 s on 16 vCPUs (Intel Xeon).", "r²SCAN single point with band energies (14 atoms, 24 k-points, bands at 73 k-points): 19 s on 16 vCPUs (Intel Xeon).", "r²SCAN single point with band energies (14 atoms, 24 k-points, bands at 5 k-points): 15 s on 4 vCPUs (Intel Xeon).", "r²SCAN+SOC single point with band energies (14 atoms, 24 k-points, with a search for the band edges over many further k-points): 20 s on 16 vCPUs (Intel Xeon).", "Together these used 23 vCPU-minutes.", "Of these, the runs added for a study of the band edges with spin–orbit coupling (methods run: r²SCAN, r²SCAN+SOC) used 17 vCPU-minutes.", "A calculation may also rest on runs that weren't added for it."]}}